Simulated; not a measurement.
{"title": "Co-reactant's ligand exchange, on α-cristobalite SiO₂(101) with 4.9 single silanols per nm²: first Ti(OtBu)₄ binds at O–H and loses OtBu as tBuOH; and in this step H₂O replaces the grafted group's OtBu with OH, releasing tBuOH", "sort": "co-reactant's ligand exchange", "process": "Steps of this sort occur in a co-reactant's half-cycle of atomic layer deposition. These molecules and this surface are one of many combinations that were calculated for comparison, and need not be a working process.", "equation": "O–Ti(OtBu)₃* + H₂O → O–Ti(OH)(OtBu)₂* + tBuOH", "notation": "A star marks what is bound to the surface. The atoms before a grafted atom count the surface's hydrogens that its ligands have taken, and it may be bonded to more. OtBu is tert-butoxo.", "surface": "α-cristobalite SiO₂(101) with 4.9 single silanols per nm², carrying the product of O–H* + Ti(OtBu)₄ → O–Ti(OtBu)₃* + tBuOH. Its Ti atom is bonded to one O of the face's own", "molecules": ["Ti(OtBu)₄, tetrakis(tert-butoxo)titanium", "H₂O, water", "tBuOH, tert-butanol"], "series": [{"series": "on several surfaces: first Ti(OtBu)₄ binds at X–H and loses OtBu as tBuOH; and in this step H₂O replaces the grafted group's OtBu with OH, releasing tBuOH", "what_changes": "the surface", "here": "α-cristobalite SiO₂(101) with 4.9 single silanols per nm²"}, {"series": "on α-cristobalite SiO₂(101) with 4.9 single silanols per nm²: first M(OtBu)₄ binds at O–H and loses OtBu as tBuOH; and in this step H₂O replaces the grafted group's OtBu with OH, releasing tBuOH", "what_changes": "the central atom M", "here": "Ti"}, {"series": "on α-cristobalite SiO₂(101) with 4.9 single silanols per nm²: first TiL₄ binds at O–H and loses L as HL; and in this step H₂O replaces the grafted group's L with OH, releasing HL", "what_changes": "the ligand L", "here": "OtBu"}, {"series": "on α-cristobalite SiO₂(101) with 4.9 single silanols per nm²: first Ti(OtBu)₄ binds at O–H and loses OtBu as tBuOH; and in this step HY replaces the grafted group's OtBu with Y, releasing tBuOH", "what_changes": "the molecule HY", "here": "H₂O"}, {"series": "on α-cristobalite SiO₂(101) with 4.9 single silanols per nm²: first Ti(OtBu)₄ binds at O–H and loses OtBu as tBuOH; and in this step H₂O replaces the grafted group's OtBu with OH, releasing tBuOH, with or without a helper, whose own adsorption counts in energies from the gas", "what_changes": "the helping molecule", "here": "none"}], "method": {"slab": "The slab was cut from the bulk crystal, with two sheets of tetrahedra. Its lowest layers are held at the bulk's places, and their cut bonds are capped with H. Its top was annealed with the learned potential PET-MAD-S 1.6, and r²SCAN+rVV10 then chose among several forms. The cell has r²SCAN+rVV10's own lattice constants. For this record DFT relaxed all but the 40 held atoms of the slab's 154 (TiSi₃₂C₁₂H₄₂O₆₇), in a periodic cell of 12.86 by 12.86 Å at 99° (1.63 nm²) that is 25 Å high. Any DFT that went into making the slab beforehand, as for its lattice constants, was done in our DFT code, another plane-wave PAW code.", "dft": "Plane-wave PAW DFT in VASP 6.6.1, with a cutoff of 500 eV, the Γ point alone, Gaussian smearing of 0.01 eV and a dipole correction. Each gas is one molecule in a box, at the same cutoff. The PAW datasets are VASP's C_GW_new, H_GW, O_GW_new, Si and Ti_sv_GW, whose projectors are applied in real space on slabs. Structures were converged on r²SCAN+rVV10's own forces, to 0.03 eV/Å unless a doubt says otherwise, by our optimiser, in which a learned potential only chooses the next point. Each energy is then a single point from a fresh start, with its total moment held at a whole number. Where a closed shell on a slab had orbitals that polarise easily, or a narrow gap, a start with opposed moments was tried too, and a triplet if that won, if the gap was narrow or, in r²SCAN+rVV10, if one atom had filled and empty levels close together. A molecule with a small gap was tried at other total moments. Other methods began from r²SCAN+rVV10's moments, and on a slab kept an open shell's total. The lowest state is given, and that search can miss a lower one. The values in HSE06-D3(BJ), rev-vdW-DF2 and RPBE are such single points on r²SCAN+rVV10's structures, and not those methods' own minima or saddles. RPBE has no dispersion term, so can put a state that dispersion binds, as it does a large adsorbed molecule, far too high. Short launches in RPBE start each run, seed its spins, and print the charges of r²SCAN+rVV10's orbitals, which they then hold still. Their energies and forces, of which VASP can warn, aren't used.", "search": "Paths were searched with the potential PET-MAD (PET-MAD-S 1.6, learned from r²SCAN without spin), with D3(BJ) added. From 8 choices of reacting atoms it relaxed 224 poses with the bonds half made, tried to climb from 32 of them to saddles, and drove the bonds from 20 other starts, and found 48 paths, repeats included. The choices were of these sorts: at the grafted Ti, with the molecule's hydrogen going straight to the OtBu; at the grafted Ti, with the molecule's proton passed on by an OH bonded to one Si. A second learned potential made 168 further searches for saddles and relaxed 200 poses of the adsorbed gas. 8 of the lowest paths were then tried in DFT. The record gives one that runs downhill from the gas if there is one, and otherwise the lowest, preferring those without side reactions. Each saddle has a negative curvature in DFT, and was followed down on both sides. A lower path, or another reaction altogether, may exist. Any barrier between the gas and the path's start wasn't searched for in DFT.", "clusters": "A value “on a cluster” is the slab's in HSE06-D3(BJ), plus the named method's less HSE06-D3(BJ)'s on C4H18O6SiTi, which is cut from each structure around the reacting atoms, with H on its 6 cut bonds. A gas is its own cluster. Those runs are PySCF's, all-electron and scalar-relativistic (X2C), with density fitting and no counterpoise correction. The functionals are in x2c-TZVPPall with added diffuse functions, and the VV10 and rVV10 terms are evaluated on densities that were converged without them. Whatever the cluster leaves out, such as most of a molecule's binding by dispersion, stays the hybrid's. As a test of the cut, the change from r²SCAN+rVV10 to HSE06-D3(BJ) in the barrier differs by 0.00 eV between cluster and slab, or 0% of that value. In six other cases, ωB97M-V's values on a cluster lay a mean 0.07 eV (6%) from its values on the whole slab in our DFT code, mostly binding more, and 0.19 eV (25%) for one adsorption.", "zero_point_terms": "They are harmonic, from the vibrations of 12 atoms at and around the reacting bonds, with all the others held. Each is for r²SCAN+rVV10's own states, and needn't suit a method whose value is between others. None is given for a value whose free molecule isn't wholly among those atoms. DFT's are from central differences of 0.03 Å, which soften the turning of an X–H, so that a free H₂'s or HF's reads up to about 200i cm⁻¹. "}, "known_errors": ["This sort of step missed our check against measurements. Against 4 measured apparent activation energies, of silanes with silica's OH and of water with Al–CH₃, with zero-point terms added, r²SCAN+rVV10 was off by 0.27 eV on average (31% of their mean size), and too low in 2. On the same structures the error was 0.26 eV (30%) in HSE06-D3(BJ), 0.28 eV (33%) in rev-vdW-DF2, 0.48 eV (56%) in RPBE. Of 5 differences over 0.3 eV between those cases, r²SCAN+rVV10 had the right sign in 3, and was off by 0.45 eV (55%) on average. One reference was measured in supercritical CO₂, and one is our slope through two measured rates. No barrier of a metal precursor, or on a nitride, was checked. As a rough test of energies, one molecule's ligand exchanges in r²SCAN+rVV10 released this share of a whole cycle's measured heat, which includes the film's condensation: 72% for Al₂O₃. These checks, and any counts of repeated searches, are from calculations in our DFT code, another code. On our DFT code's structures for 81 cases, VASP's barriers and energies differed from that code's by a mean 0.016 eV in r²SCAN+rVV10 (1.4% of their mean size), by 0.009 eV or less in HSE06-D3(BJ) and RPBE (under 1%), and by 0.031 eV in rev-vdW-DF2 (3%). In the 38 quickest of 64 cases that were repeated whole, r²SCAN+rVV10's values differed by a median 0.013 eV (1%). But three of those searches ended with another path or site, and had values up to fourfold, or 1.5 eV, apart.", "In 97 random steps of this kind, searched with one potential, a second search with twice the tries found a path more than 0.1 eV lower, or one with no barrier, in 16, where barriers averaged 0.9 eV. Three slower ones hadn't ended, and neither search can find a mechanism that wasn't among its routes.", "In our DFT code, a finer k-mesh moved barriers and reaction energies by under 0.01 eV on average (under 1%), and by 0.17 eV at most.", "Energies are electronic ones, extrapolated to no smearing, with no zero-point, thermal or entropy terms and no spin–orbit coupling. They hold for this slab and coverage, and the slab's size wasn't varied for this case."], "doubts": ["Some of these results are doubtful; see the notes after them."], "reacting_bonds": {"site_and_mechanism": "at the grafted Ti, with the molecule's proton passed on by an OH bonded to one Si", "bonds_to_form": ["Ti112–O155", "H156–O104", "H108–O131"], "bonds_to_break": ["O155–H156", "O104–H108"], "bonds_free_to_break_or_stay": ["Ti112–O131"]}, "outcome": "One saddle was found on the path. The path's largest rise is from the adsorbed complex to the products apart.", "values": [{"quantity": "barrier", "definition": "The energy of the saddle less that of the adsorbed complex. The path itself starts 0.40 eV above the latter, and no barrier between those two was calculated.", "eV": {"r²SCAN+rVV10": 0.51, "HSE06-D3(BJ)": 0.71, "rev-vdW-DF2": 0.59, "RPBE": 0.97, "ωB97M-V on a cluster": 0.72}, "agreement": "The slab's 3 methods with dispersion span 0.20 eV, or 39% of r²SCAN+rVV10's value.", "zero_point_term_to_add_eV": {"r²SCAN+rVV10": -0.06}}, {"quantity": "saddle's energy from the gas", "definition": "The energy of the saddle less that of the reactants apart. It's negative where the saddle lies below the gas's level.", "eV": {"r²SCAN+rVV10": -0.26, "HSE06-D3(BJ)": -0.05, "rev-vdW-DF2": -0.12, "RPBE": 0.64, "ωB97M-V on a cluster": -0.03}, "agreement": "The slab's 3 methods with dispersion agree on the sign, and span 0.21 eV, or 81% of r²SCAN+rVV10's value. RPBE, without dispersion, has the opposite sign to r²SCAN+rVV10.", "zero_point_term_to_add_eV": {"r²SCAN+rVV10": 0.04}}, {"quantity": "reverse barrier", "definition": "The energy of the saddle less that of the path's end.", "eV": {"r²SCAN+rVV10": 0.18, "HSE06-D3(BJ)": 0.21, "rev-vdW-DF2": 0.16, "RPBE": 0.23, "ωB97M-V on a cluster": 0.31}, "agreement": "The slab's 3 methods with dispersion span 0.05 eV, or 28% of r²SCAN+rVV10's value.", "zero_point_term_to_add_eV": {"r²SCAN+rVV10": -0.07}}, {"quantity": "largest rise", "definition": "Each method's own largest rise from one state to a later one, between the reactants and the products, among the states that it calculated. In r²SCAN+rVV10 it's from the adsorbed complex to the products apart.", "eV": {"r²SCAN+rVV10": 1.02, "HSE06-D3(BJ)": 1.02, "rev-vdW-DF2": 0.97, "RPBE": 0.97, "ωB97M-V on a cluster": 1.03}, "agreement": "The slab's 3 methods with dispersion span 0.05 eV, or 5% of r²SCAN+rVV10's value."}, {"quantity": "adsorption energy", "definition": "The energy of the adsorbed complex less that of the reactants apart. It's negative where the gas binds, before it reacts. Only places near the reacting sites were searched.", "eV": {"r²SCAN+rVV10": -0.77, "HSE06-D3(BJ)": -0.75, "rev-vdW-DF2": -0.71, "RPBE": -0.33, "ωB97M-V on a cluster": -0.75}, "agreement": "The slab's 3 methods with dispersion agree on the sign, and span 0.06 eV, or 8% of r²SCAN+rVV10's value. RPBE, without dispersion, has the same sign as r²SCAN+rVV10.", "zero_point_term_to_add_eV": {"r²SCAN+rVV10": 0.1}}, {"quantity": "reaction energy", "definition": "The energy of the products apart less that of the reactants apart. It's negative where the step releases energy. The surface after was relaxed from this path's end, and may not be in its lowest form.", "eV": {"r²SCAN+rVV10": 0.25, "HSE06-D3(BJ)": 0.27, "rev-vdW-DF2": 0.26, "RPBE": -0.29, "ωB97M-V on a cluster": 0.28}, "agreement": "The slab's 3 methods with dispersion agree on the sign, and span 0.02 eV, or 8% of r²SCAN+rVV10's value. RPBE, without dispersion, has the opposite sign to r²SCAN+rVV10."}, {"quantity": "reaction energy to the lowest product found", "definition": "The same equation's energy, to the lowest product of a separate search over sites and conformers, which a learned potential proposed and DFT relaxed. No path to that product was calculated. This case's series take this value. Its route or site, before it relaxed: at the grafted Ti, with the molecule's proton passed on by an OH bonded to one Si.", "eV": {"r²SCAN+rVV10": 0.19, "HSE06-D3(BJ)": 0.22, "rev-vdW-DF2": 0.21, "RPBE": -0.28}, "agreement": "The slab's 3 methods with dispersion agree on the sign, and span 0.03 eV, or 16% of r²SCAN+rVV10's value. RPBE, without dispersion, has the opposite sign to r²SCAN+rVV10."}, {"quantity": "reaction energy before anything leaves", "definition": "The energy of the path's end less that of the reactants apart.", "eV": {"r²SCAN+rVV10": -0.44, "HSE06-D3(BJ)": -0.26, "rev-vdW-DF2": -0.29, "RPBE": 0.41, "ωB97M-V on a cluster": -0.34}, "agreement": "The slab's 3 methods with dispersion agree on the sign, and span 0.18 eV, or 41% of r²SCAN+rVV10's value. RPBE, without dispersion, has the opposite sign to r²SCAN+rVV10.", "zero_point_term_to_add_eV": {"r²SCAN+rVV10": 0.12}}, {"quantity": "desorption energy of what leaves", "definition": "The energy of the products apart less that of the path's end. It includes the surface's relaxation afterwards, and no barrier to it was searched for.", "eV": {"r²SCAN+rVV10": 0.68, "HSE06-D3(BJ)": 0.53, "rev-vdW-DF2": 0.55, "RPBE": -0.7, "ωB97M-V on a cluster": 0.62}, "agreement": "The slab's 3 methods with dispersion agree on the sign, and span 0.15 eV, or 22% of r²SCAN+rVV10's value. RPBE, without dispersion, has the opposite sign to r²SCAN+rVV10."}], "rate_constants": {"about": "log₁₀ of rates in s⁻¹ over one saddle at one site, by harmonic transition-state theory. Each takes its method's energies, and r²SCAN+rVV10's quantum vibrations of the atoms that the zero-point terms cover, with those under 50 cm⁻¹ raised to that. The spread is that of the methods with dispersion. It isn't the whole error, since tunnelling, other paths, anharmonic motion and the other atoms' entropy are left out. None is given where a barrier is too low for the theory, or from a molecule that the method binds by under 3kT. They haven't been checked against measurements, and aren't rates of growth or etching.", "tables": [{"of": "From the gas over the saddle. It's for a free site and an ideal gas at 1 Torr, and holds while adsorbed molecules mostly desorb again. None is given where they would mostly fill the site. The products lie above this saddle, so the whole step can be far slower.", "rates": [{"celsius": 100, "log10_per_second": {"r²SCAN+rVV10": 4.9, "HSE06-D3(BJ)": 2.1, "rev-vdW-DF2": 3.1, "RPBE": -7.2, "ωB97M-V on a cluster": 1.7}, "spread_in_decades": 3.2}, {"celsius": 200, "log10_per_second": {"r²SCAN+rVV10": 4.1, "HSE06-D3(BJ)": 1.9, "rev-vdW-DF2": 2.7, "RPBE": -5.4, "ωB97M-V on a cluster": 1.6}, "spread_in_decades": 2.5}, {"celsius": 300, "log10_per_second": {"r²SCAN+rVV10": 3.6, "HSE06-D3(BJ)": 1.8, "rev-vdW-DF2": 2.4, "RPBE": -4.3, "ωB97M-V on a cluster": 1.6}, "spread_in_decades": 2.0}, {"celsius": 400, "log10_per_second": {"r²SCAN+rVV10": 3.3, "HSE06-D3(BJ)": 1.7, "rev-vdW-DF2": 2.3, "RPBE": -3.4, "ωB97M-V on a cluster": 1.5}, "spread_in_decades": 1.8}]}, {"of": "From the adsorbed complex over the saddle. The molecule can desorb instead, so this doesn't rank gases by how readily they react. The products lie above this saddle, so the whole step can be far slower.", "rates": [{"celsius": 100, "log10_per_second": {"r²SCAN+rVV10": 6.2, "HSE06-D3(BJ)": 3.6, "rev-vdW-DF2": 5.2, "RPBE": 0.0, "ωB97M-V on a cluster": 3.4}, "spread_in_decades": 2.8}, {"celsius": 200, "log10_per_second": {"r²SCAN+rVV10": 7.4, "HSE06-D3(BJ)": 5.4, "rev-vdW-DF2": 6.6, "RPBE": 2.5, "ωB97M-V on a cluster": 5.2}, "spread_in_decades": 2.2}, {"celsius": 300, "log10_per_second": {"r²SCAN+rVV10": 8.2, "HSE06-D3(BJ)": 6.5, "rev-vdW-DF2": 7.5, "RPBE": 4.1, "ωB97M-V on a cluster": 6.3}, "spread_in_decades": 1.9}, {"celsius": 400, "log10_per_second": {"r²SCAN+rVV10": 8.7, "HSE06-D3(BJ)": 7.3, "rev-vdW-DF2": 8.2, "RPBE": 5.3, "ωB97M-V on a cluster": 7.1}, "spread_in_decades": 1.6}]}, {"of": "Backwards from the path's end over the saddle. The molecule can desorb instead, so this doesn't rank gases by how readily they react.", "rates": [{"celsius": 100, "log10_per_second": {"r²SCAN+rVV10": 11.1, "HSE06-D3(BJ)": 10.6, "rev-vdW-DF2": 11.3, "RPBE": null, "ωB97M-V on a cluster": 9.3}, "spread_in_decades": 2.0}, {"celsius": 200, "log10_per_second": {"r²SCAN+rVV10": 11.4, "HSE06-D3(BJ)": 11.0, "rev-vdW-DF2": 11.5, "RPBE": null, "ωB97M-V on a cluster": 9.9}, "spread_in_decades": 1.6}, {"celsius": 300, "log10_per_second": {"r²SCAN+rVV10": 11.5, "HSE06-D3(BJ)": 11.2, "rev-vdW-DF2": 11.7, "RPBE": null, "ωB97M-V on a cluster": 10.4}, "spread_in_decades": 1.3}, {"celsius": 400, "log10_per_second": {"r²SCAN+rVV10": 11.7, "HSE06-D3(BJ)": 11.4, "rev-vdW-DF2": 11.8, "RPBE": null, "ωB97M-V on a cluster": 10.7}, "spread_in_decades": 1.1}]}]}, "notes": ["HSE06-D3(BJ)'s exact exchange is on VASP's coarser grid (PRECFOCK = Fast). "], "states": {"about": "All of these are r²SCAN+rVV10's, unless a key names another method. An atom's number is its place in the cell, and a bonded neighbour is any atom within about 1.3 times the sum of the covalent radii, which at a saddle can be a mere contact. Energies count from the surface before the step, with any arriving gas far away. An imaginary wavenumber is from DFT's curvature along a direction that the optimiser's model gave, so its size is roughly a lower limit. Stiff vibrations are the harmonic ones above 1300 cm⁻¹, of the atoms around the reacting bonds alone. A slab's gap and edges are those of the whole thin slab at its k-points, surface states and underside included, so they aren't the material's own. Where a molecule has no bound empty level, its LUMO is a state of its box. The dipole is the whole cell's, and is positive where its positive end is on top. Bader's charges are from VASP's smooth valence density, in basins that critic2 found, and in tests lay up to 0.23 e from those of our DFT code (about 6% of Si's, and 10% of H's). ", "in_order": [{"state": "the surface before the step", "is": "a minimum", "lengths_Å": {"H108–O131": 3.31, "O104–H108": 0.97, "Ti112–O131": 1.83}, "stiff_vibrations_per_cm": [3689], "bonded_neighbours_Å": {"O104": "H108 0.97, Si81 1.61", "H108": "O104 0.97", "Ti112": "O145 1.77, O117 1.79, O98 1.83, O131 1.83", "O131": "C128 1.45, Ti112 1.83"}, "bader_charges_e": {"O104": -1.51, "H108": 0.7, "Ti112": 2.25, "O131": -1.16}, "gap_eV": {"r²SCAN+rVV10": 4.54, "HSE06-D3(BJ)": 5.8}, "band_edges_from_the_vacuum_eV": {"r²SCAN+rVV10": {"highest_filled": -6.6, "lowest_empty": -2.06}, "HSE06-D3(BJ)": {"highest_filled": -7.38, "lowest_empty": -1.58}}, "dipole_e_Å": 0.53}, {"state": "the arriving gas", "is": "a molecule of H₂O", "lengths_Å": {"O155–H156": 0.96}, "stiff_vibrations_per_cm": [1629, 3778, 3882], "bonded_neighbours_Å": {"O155": "H156 0.96, H157 0.96", "H156": "O155 0.96"}, "bader_charges_e": {"O155": -1.25, "H156": 0.62}, "homo_lumo_gap_eV": {"r²SCAN+rVV10": 7.19, "HSE06-D3(BJ)": 7.95}}, {"state": "the adsorbed complex", "is": "a minimum off the path, the lowest that was found with the gas whole, which may lie at another site", "energy_eV": -0.77, "lengths_Å": {"O155–H156": 0.99, "H156–O105": 1.67, "O155–H103": 1.76}, "stiff_vibrations_per_cm": [1661, 3221, 3706, 3832], "bonded_neighbours_Å": {"H103": "O100 0.98", "O105": "H109 1.00, Si82 1.62", "O155": "H157 0.96, H156 0.99", "H156": "O155 0.99"}, "bader_charges_e": {"H103": 0.71, "O105": -1.52, "O155": -1.33, "H156": 0.69, "sum over the atoms from the gas": 0.02}, "gap_eV": {"r²SCAN+rVV10": 4.55, "HSE06-D3(BJ)": 5.82}, "dipole_e_Å": 0.78}, {"state": "the path's start", "is": "a minimum", "energy_eV": -0.37, "lengths_Å": {"Ti112–O155": 2.22, "H156–O104": 1.72, "H108–O131": 1.61, "O155–H156": 0.98, "O104–H108": 1.01, "Ti112–O131": 1.95}}, {"state": "the saddle", "is": "a saddle", "energy_eV": -0.26, "lengths_Å": {"Ti112–O155": 2.13, "H156–O104": 1.49, "H108–O131": 1.13, "O155–H156": 1.03, "O104–H108": 1.3, "Ti112–O131": 2.09}, "angles_deg": {"H156–O155–Ti112": 111, "O131–Ti112–O155": 78, "O155–H156–O104": 159, "H108–O104–H156": 78, "O104–H108–O131": 171, "Ti112–O131–H108": 106}, "stiff_vibrations_per_cm": [1388, 1549, 1706, 2635, 3761], "bonded_neighbours_Å": {"O104": "Si81 1.59", "H108": "O131 1.13", "O131": "H108 1.13, C128 1.47, Ti112 2.09", "O155": "H157 0.97, H156 1.03, Ti112 2.13", "H156": "O155 1.03"}, "bader_charges_e": {"O104": -1.5, "H108": 0.64, "Ti112": 2.3, "O131": -1.21, "O155": -1.34, "H156": 0.69}, "gap_eV": {"r²SCAN+rVV10": 4.0, "HSE06-D3(BJ)": 5.26}, "dipole_e_Å": 0.58}, {"state": "the path's end", "is": "a minimum", "energy_eV": -0.44, "lengths_Å": {"Ti112–O155": 1.9, "H156–O104": 1.0, "H108–O131": 0.97, "O155–H156": 1.64, "O104–H108": 1.97, "Ti112–O131": 2.44}, "stiff_vibrations_per_cm": [1369, 3070, 3571, 3784], "bonded_neighbours_Å": {"O104": "H156 1.00, Si81 1.60", "H108": "O131 0.97", "O131": "H108 0.97, C128 1.49, Ti112 2.44", "O155": "H157 0.96, Ti112 1.90", "H156": "O104 1.00"}, "bader_charges_e": {"O104": -1.53, "H108": 0.66, "Ti112": 2.28, "O131": -1.21, "O155": -1.26, "H156": 0.71}, "gap_eV": {"r²SCAN+rVV10": 4.28, "HSE06-D3(BJ)": 5.55}, "dipole_e_Å": 0.41}, {"state": "the surface after the step", "is": "a minimum", "lengths_Å": {"Ti112–O155": 1.82, "H156–O104": 0.98, "O155–H156": 1.66}, "stiff_vibrations_per_cm": [3323, 3604], "bonded_neighbours_Å": {"O104": "H156 0.98, Si81 1.60", "O155": "H157 0.97, Ti112 1.82", "H156": "O104 0.98"}, "bader_charges_e": {"O104": -1.55, "Ti112": 2.26, "O155": -1.28, "H156": 0.73}, "gap_eV": {"r²SCAN+rVV10": 4.56, "HSE06-D3(BJ)": 5.85}, "band_edges_from_the_vacuum_eV": {"r²SCAN+rVV10": {"highest_filled": -6.86, "lowest_empty": -2.3}, "HSE06-D3(BJ)": {"highest_filled": -7.65, "lowest_empty": -1.8}}, "dipole_e_Å": 0.39}, {"state": "the leaving gas", "is": "a molecule of C₄H₁₀O", "lengths_Å": {"H108–O131": 0.96}, "stiff_vibrations_per_cm": [1321, 3756], "bonded_neighbours_Å": {"H108": "O131 0.96", "O131": "H108 0.96, C128 1.44"}, "bader_charges_e": {"H108": 0.59, "O131": -1.16}, "homo_lumo_gap_eV": {"r²SCAN+rVV10": 6.21, "HSE06-D3(BJ)": 6.81}}]}, "structures": {"about": "Positions in Å of the reacting groups and the atoms that hold them, with the vacuum along +z. The slab is periodic in its plane, so two bonded atoms may be printed a cell apart. The minima and saddles are r²SCAN+rVV10's."}, "notes_on_the_results": {"doubts": ["The path's start lies 0.40 eV above the adsorbed complex. No path up to it was converged, so a higher saddle may lie there. Or a much easier way may start from that complex."]}, "run_times": ["search for the lowest product with the learned potential PET-MAD and D3(BJ), 2 runs (157 to 169 atoms): 872 to 959 s each on 16 vCPUs (AMD EPYC, Intel Xeon).", "first guesses at the step's saddles with the learned potential PET-MAD and D3(BJ), 2 runs (157 to 169 atoms): 1,220 to 1,429 s each on 16 vCPUs (AMD EPYC).", "relaxations with a learned potential, and not DFT, 3 runs (142 to 157 atoms): 24 to 66 s each on one shared H100.", "checks of the proposed structures with the learned potential PET-MAD and D3(BJ), 3 runs (157 to 169 atoms): 92 to 2,405 s each on 8 vCPUs (AMD EPYC).", "search for the step's paths with the learned potential PET-MAD and D3(BJ) (157 atoms): 6,884 s on 16 vCPUs (AMD EPYC).", "searches for saddles and their ends with a learned potential, and not DFT, 3 runs (157 atoms): 33 to 324 s each on one shared H100.", "single points of a molecule or a capped cluster in HSE06-D3(BJ), ωB97M-V, r²SCAN+rVV10, in a triple-zeta basis, in PySCF, 4 runs (27 to 30 atoms): 226 to 412 s each on 16 vCPUs (AMD EPYC, Intel Xeon).", "single points of a molecule or a capped cluster in HSE06-D3(BJ), ωB97M-V, r²SCAN+rVV10, in a triple-zeta basis, in PySCF, 3 runs (3 to 15 atoms): 15 to 95 s each on 8 vCPUs (AMD EPYC)."]}